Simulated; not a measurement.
{"formula": "Ba2YCu3O7", "space_group": "Pmmm", "property": "the thermal expansion, the Grüneisen parameter, and the volume and bulk modulus when warm", "method": {"name": "quasi-harmonic phonons, starting from the crystal as relaxed in r²SCAN", "program": "The DFT code; the learned potential PET-OMat", "settings": {"functional": "r2SCAN", "axes": false}, "run_in": "r²SCAN", "by_quantity": ["bulk modulus: r²SCAN, Reuss's bound at 300 K", "Grüneisen parameter: r²SCAN, quasi-harmonic to first order, at 300 K", "heat capacity: r²SCAN, quasi-harmonic to first order, at constant pressure, with the electrons' part, if any, at 300 K", "linear thermal expansion: r²SCAN, quasi-harmonic to first order, at 300 K; a mean over directions", "mean linear thermal expansion: r²SCAN, quasi-harmonic to first order; a mean over directions"], "in_general": "Phonons at a few wavevectors are calculated with the crystal pulled and pushed, after relaxing it in the chosen functional. Grüneisen's relation gives the expansion, at the volume of 0 K. Further anharmonicity and magnetic disorder are left out. For 50 simple crystals at 300 K, PBEsol and r²SCAN were typically 5–10% off measurement, and one time in ten a quarter off (Adachi, 2009; Corruccini and Gniewek, 1961; others). The DFT code gives the forces and stresses. Our own scripts take the compliance and the phonons by finite differences, and sum over the modes. Learned potentials, on structures that they relaxed, usually guide the choice of wavevectors and swelling.", "caveats": ["Learned potentials only chose its wavevectors and screened its stability.", "The ground state's runs didn't search the filling of the open d or f shell, so a state of lower energy, perhaps with a gap, may have been missed.", "This first-order formula was chosen here over the full quasi-harmonic one because it matched measured expansions better, and this crystal may have been among those compared."]}, "values": {"mean_linear_thermal_expansion_at_300_K_by_r²SCAN_in_10⁻⁶/K": 14.4, "mean_linear_thermal_expansion_from_300_to_1000_K_by_r²SCAN_in_10⁻⁶/K": 15.7, "mean_Grüneisen_parameter_at_300_K_by_r²SCAN": 1.84, "thermal_pressure_coefficient_at_300_K_by_r²SCAN_in_MPa/K": 4.91, "Reuss_bulk_modulus_at_300_K_by_r²SCAN_in_GPa": "107.1 (and 119.9 at 0 K without vibrations)", "heat_capacity_at_constant_pressure_at_300_K_by_r²SCAN_in_J/(K·mol_of_atoms)": 22.0, "volume_at_300_K_with_vibrations_by_r²SCAN_in_Å³_per_atom": "13.44 (and 13.23 without them)", "mean_linear_thermal_expansion_at_300_K_in_the_full_quasi-harmonic_approximation_by_r²SCAN_in_10⁻⁶/K": 16.1, "share_of_the_positive_part_of_the_expansion_at_300_K_that_modes_with_a_negative_Grüneisen_parameter_cancel_by_r²SCAN_in_%": 0}, "structure": {"cell": {"a": 3.819, "b": 3.869, "c": 11.639}, "sites": [["Ba", "2q", 0, 0, 0.318], ["Y", "1a", 0, 0, 0], ["Cu", "1h", 0.5, 0.5, 0.5], ["Cu", "2t", 0.5, 0.5, 0.1455], ["O", "1d", 0.5, 0, 0.5], ["O", "2r", 0, 0.5, 0.1221], ["O", "2s", 0.5, 0, 0.1224], ["O", "2t", 0.5, 0.5, 0.3411]], "relaxed_in": "r²SCAN", "starting_structure": "a measured one from the Crystallography Open Database"}, "notes_on_the_results": {"notes": ["Thermal expansion, quasi-harmonic to first order, in the DFT code with r²SCAN. The phonons are frozen waves at one special wavevector, in a supercell of 52 atoms, with the crystal pulled and pushed by up to 0.8%. As a check, a set that samples the zone more coarsely (2 special wavevectors, in supercells of up to 52 atoms) gives a mean coefficient of 15.2 × 10⁻⁶/K and a mean Grüneisen parameter of 1.94. Both sets were chosen by the learned potential PET-OMat, which gives 19.4 × 10⁻⁶/K for the mean coefficient, on a structure that the potential relaxed and DFT didn't.", "At 300 K the mean linear coefficient is 14.4 × 10⁻⁶/K. The mean coefficient is 8.3 at 100 K, 12.7 at 200 K, 15.1 at 400 K, 15.5 at 500 K, 15.9 at 700 K and 16.2 at 1000 K, and averages 15.7 from 300 to 1000 K. By 1300 K its mean length has changed by over 1.7%, beyond which this first-order theory isn't trusted. At face value, and if the crystal stays solid, it gives 16.4 at 1300 K. The modes and the stiffness are kept as at 0 K, so a real crystal's coefficient usually rises further when hot.", "At 300 K the coefficient is the mean Grüneisen parameter, 1.84, times the heat capacity, 2.67 J/(K cm³), over three times the bulk modulus, 113.8 GPa by Reuss's bound, all at the volume that zero-point motion gives at 0 K. The first two multiply to the thermal pressure coefficient, by which the pressure rises at fixed volume: 4.91 MPa/K. The full quasi-harmonic approximation, which lets the crystal soften as it swells and here, as a simplification, takes each frequency as a straight line in the strain, gives 16.1 × 10⁻⁶/K, which is no surer.", "The lowest third of the modes, at 120 cm⁻¹ on average and with 44% of their kinetic energy on Ba, have a Grüneisen parameter of 2.50, and add 7.4 × 10⁻⁶/K to the mean coefficient. For the middle third (239 cm⁻¹, 52% on O) those are 1.58 and 4.3, and for the highest (440 cm⁻¹, 92% on O) 1.25 and 2.7. In the coarser set of wavevectors the parameters differ from these by up to 0.34, and the frequencies by up to 5%. The electrons add 0.1. No mode at these wavevectors has a negative Grüneisen parameter.", "Zero-point motion changes the static crystal's volume by +0.78%, and warming to 300 K by a further +0.85%, which makes 13.44 Å³ per atom. That takes the bulk modulus from the static crystal's 119.9 GPa to 107.1. The heat capacity at 300 K is 21.5 J/(K·mol of atoms) at constant volume, and 22.0 at constant pressure. Of each, 0.1 is the electrons'.", "In DFT the crystal is stable at the wavevectors that were calculated, near the volume that zero-point motion gives it, and hasn't been tested elsewhere. It is stable throughout the zone in the learned potential PET-OMat, on a structure that the potential relaxed and DFT didn't. Left out are defects, melting and other changes of phase, and any anharmonicity beyond the modes' shift with strain. The spins keep their order at 0 K, so what its loss does to the volume, which makes Invar and other magnets shrink, is left out too."]}, "run_times": {"this_calculation": ["The learned potential PET-OMat, relaxation, and quasi-harmonic phonons in supercells (13-atom unit cell): 77 s on 4 vCPUs (AMD EPYC).", "r²SCAN single point, 88 runs (spin-polarised): from 39 s (26 atoms, 135 k-points) to 24 min (52 atoms, 48 k-points) on 16 vCPUs, summing to 7.3 h.", "Together these used 117 vCPU-hours."]}}